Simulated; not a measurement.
{"fragment": "CN", "formula": "CN", "covered_by": "N*, 6 in the cell, or 5.9 a nm²", "face": "Ru(0001)", "about": "Part of a network of reactions for the thermal atomic layer deposition of Ru on itself. The slab was cut from the crystal at rev-vdW-DF2's lattice (a = 2.711, c = 4.276 Å), and is 6.4 Å thick, with its lowest 50% of atoms held. In rev-vdW-DF2's tests of this slab with Cl, CO and an adatom, a finer k-mesh than the energies' moved an energy of adsorption by up to 0.01 eV (0.5%), a wider cell (where the site was the same) by 0.01 eV (0.6%), and more held layers by 0.07 eV (3.3%), where the percentages are of those energies' mean size.", "method": "Plane-wave PAW DFT in our DFT code. rev-vdW-DF2 made the structures and vibrations, from starts that learned potentials proposed, and r²SCAN+rVV10, optB88-vdW and RPBE are single points on those structures. optB88-vdW is close kin to rev-vdW-DF2, so their agreement shows little. RPBE has no dispersion, so it binds large fragments too weakly, to the slab and to each other. A star marks what is adsorbed. Energies are electronic, with no zero-point energy unless they say so. PET-MAD ran with D3 dispersion. The slab is Ru64, with its lowest 32 atoms held, in a cell of 1.02 nm² by 22.5 Å, with a dipole correction. Its k-mesh is 2×2 shifted for structures and 3×3 shifted for energies, which are extrapolated from a Gaussian smearing of 0.2 eV. Each energy had a search for lower electronic states. rev-vdW-DF2's also tested for a magnet, and the other methods have spin only where it found one. In a bond or a structure the slab's atoms are marked (s) and the layer's (l), and z is from the slab's highest atom under the layer alone. Atoms count as bonded within 1.22 times the sum of their covalent radii plus 0.1 Å, and hollows of different stacking aren't told apart. Wavenumbers are with the slab held still, so by the reduced mass the stretch of a bond to one of its atoms is too low, by up to about half where that atom is much the lighter. The layer is held still too, so the stretch of a heavy atom's bond to one of its light atoms can be several times too low. The layer's copies are spectators, and whatever the equation names is added to them. Every structure has that same count, which stay whole on the slab but are arranged anew, and its energy is taken against the layer alone, as its own search arranged it, which needn't be the lowest way. What is added can squeeze the spectators into the rest of a small cell, which can cost more than on a wide face at this coverage. Only a metal atom that is added, bare or in a complex, may bond to spectators, and not if one of its ligands is their like. Any other bond to one counts as another species, and so as another step. Whether such a layer would form, or last at a process's temperature, isn't tested here.", "the_layer_alone_in_rev-vdW-DF2": {"copies_by_their_bonds": {"N to 3 Ru": 6}}, "known_errors": ["Against 9 binding energies of H, O and small molecules on Ru, Rh and Ir, derived from measurements, the mean absolute error was 0.33 eV (29% of the mean size) in rev-vdW-DF2, 0.49 (43%) in r²SCAN+rVV10, 0.33 (29%) in optB88-vdW and 0.29 (25%) in RPBE. In rev-vdW-DF2, all of them were too strong. RPBE's error is mostly that of NH₃ and two alkanes, which it binds too weakly or not at all. In rev-vdW-DF2, 7 differences between them of over 0.2 eV (0.61 on average) were 25% off, and 100% had the right sign. So rev-vdW-DF2 missed our pass mark (0.2 eV and 25%, with differences under 50% off and 85% right in sign). Trends between faces are barely tested. No measured case had a halogen, a precursor or a large ligand, or was on Mo or a compound.", "That check is of clean faces. Among spectators only two values were checked, water's binding among O on Ru and CO's barrier to burning among O on Rh (with 0.44 of a layer, against the measured 0.5), and the mean absolute error was 0.18 eV (20% of the mean size) in rev-vdW-DF2, 0.33 (37%) in r²SCAN+rVV10, 0.18 (21%) in optB88-vdW and 0.27 (30%) in RPBE. These are too few for a pass.", "A lower arrangement may exist. A fragment that is no step's reactant has seldom had such a start.", "Of 161 random states and tops on covered faces, a search twice as long from another seed found one lower by over 0.1 eV for 29 (18%), by 1.12 eV at most, and only a higher one for 25. It found one for 1 of the 2 that had none.", "In 14 random cases with no spin in the narrower cells, VASP's r²SCAN+rVV10 gave the saddles' heights over their two ends within 0.008 eV of this program's on average (1.0% of their mean size), and 0.04 eV at worst."], "search": "The learned potential PET-MAD relaxed 56 starts, and then 32 changes to the lowest. Another learned potential relaxed the lowest again. DFT relaxed 5 of the proposed structures.", "reaction": "CH4(g) + NH3(g) → CN* + 3.5 H2(g)", "its_energy_eV": {"covered": {"rev-vdW-DF2": 2.34, "r²SCAN+rVV10": 2.51, "optB88-vdW": 2.33, "RPBE": 2.99, "range": "0.66 eV, 26% of their mean size (0.18 eV without RPBE)", "signs": "agree"}, "clean": {"rev-vdW-DF2": 1.68, "r²SCAN+rVV10": 1.82, "optB88-vdW": 1.68, "RPBE": 2.3}}, "rise_from_the_clean_face_eV": {"rev-vdW-DF2": 0.66, "r²SCAN+rVV10": 0.7, "optB88-vdW": 0.66, "RPBE": 0.69, "range": "0.04 eV, 6% of their mean size (0.04 eV without RPBE)", "signs": "agree"}, "in_rev-vdW-DF2": {"bonded": "C to 3 Ru; N to 2 Ru", "bonded_on_the_clean_face": "C to 3 Ru; N to 2 Ru", "bonds_to_the_slab_Å": {"C1–Ru(s)": [1.98, 2.29, 2.3], "N2–Ru(s)": [2.28, 2.45]}, "own_bonds_Å": {"C1–N2": 1.23}, "bader_charge_e": -0.65, "bader_charges_e": {"C1": 0.46, "N2": -1.1}, "work_function_eV": {"the_layer_alone": 5.84, "with_it": 6.05}, "wavenumbers_cm-1": "144 212 307 330 459 1704", "to_the_nearest_spectators_Å": ["N2–N(l) 3.19", "N2–N(l) 3.44", "C1–N(l) 3.92"], "structure_Å": "C1 0.00 0.00 1.42; N2 -1.06 -0.41 1.87; Ru(s) -0.31 -1.76 -0.03; Ru(s) -1.59 0.51 -0.15; Ru(s) 1.15 0.48 -0.11; N(l) -0.34 -3.41 1.02; N(l) -4.31 -1.15 1.01; N(l) 1.22 3.70 1.00"}, "run_times": ["a search for a fragment's layers with the learned potential PET-MAD (84 atoms): 798 s on 16 vCPUs (AMD EPYC).", "anneals by molecular dynamics, and relaxations with a learned potential, and not DFT (70 atoms): 89 s on one shared H100.", "relaxations with a learned potential, and not DFT, 2 runs (70 to 72 atoms): 1 to 2 s each on one shared H100.", "rev-vdW-DF2 relaxation of a slab in our DFT code, 9 runs (70 to 72 atoms): 25 to 190 s each on 16 vCPUs (AMD EPYC, Intel Xeon).", "rev-vdW-DF2 single point on a slab in our DFT code, with a search for lower electronic states, 3 runs (70 to 72 atoms): 19 to 239 s each on 16 vCPUs (AMD EPYC).", "a search for a fragment's poses with the learned potential PET-MAD (66 atoms): 95 s on 16 vCPUs (AMD EPYC).", "a search for a fragment's poses among spectators with the learned potential PET-MAD (72 atoms): 123 s on 16 vCPUs (AMD EPYC).", "r²SCAN+rVV10 single point on a slab in our DFT code, with a search for lower electronic states, 2 runs (70 to 72 atoms): 133 to 330 s each on 16 vCPUs (AMD EPYC, Intel Xeon).", "optB88-vdW single point on a slab in our DFT code, with a search for lower electronic states, 2 runs (70 to 72 atoms): 35 to 75 s each on 16 vCPUs (AMD EPYC, Intel Xeon).", "RPBE single point on a slab in our DFT code, with a search for lower electronic states, 2 runs (70 to 72 atoms): 33 to 47 s each on 16 vCPUs (AMD EPYC).", "rev-vdW-DF2 force constants of an adsorbate by finite differences in our DFT code (72 atoms): 212 s on 16 vCPUs (AMD EPYC)."]}